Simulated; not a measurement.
{"stack_from_the_bottom_up": "Mo(110) | about 7 Å of melt-quenched MoO2 | W(110)", "subject": "The electrical resistance and the adhesion of a thin melt-quenched film between two conductors, as at the floor of a via in a chip's wiring.", "series": ["Mo(110) | about 7 Å of melt-quenched MoO2 | another conductor (what changes is that conductor, and with it the match of the lattices)"], "method": {"structure": "Plane-wave PAW r²SCAN in our DFT code, at 0 K, with a smooth cutoff centred on 540 eV and no spin–orbit coupling. The slab has 168 atoms and 85 Å², with vacuum beyond it and a dipole correction. Its crystals share one plane lattice, at which each bulk was relaxed along the normal. Each lead's outer planes keep that bulk's spacing, and the upper ones move as one block. The rest was relaxed with 10 k-points in the plane and 0.2 eV of Gaussian smearing, with spin. The samples were first relaxed without spin.", "search": "The film's atoms were placed at random and heated to 3750 K between frozen leads, at a chosen density, on the learned potential PET-MAD-XS. It was cooled at once or within up to 7 ps (with every mass set to 40 u), and then briefly warmed to 700 K with the leads and its thickness free. Of 45 such quenches, PET-MAD picked the lowest that kept both leads whole and were nowhere much ordered, or else the least ordered. r²SCAN relaxed 3, which can order one further, and its lowest is given. So they're small samples of a very fast quench, chosen against order, and neither the film's lowest form nor a deposited film.", "resistance": "Landauer transmission at zero bias between two semi-infinite perfect crystals, from plane-wave PAW DFT in our DFT code, in r²SCAN, PBEsol and LDA, all on one structure. The junction's potential comes from a slab of 288 atoms, with about 15 Å or more of each crystal, k-points that span 38 Å or more, a Gaussian smearing of 0.1 eV and no search for lower electronic states. Each crystal's potential comes from a bulk run of its own. The plane waves fade out smoothly around 540 eV in r²SCAN, 510 eV in PBEsol and 540 eV in LDA. The conductance per area, G, is averaged over the electrons' energies at 300 K, with the atoms at rest, and is summed over 62 inequivalent k-points in r²SCAN, on a fixed mesh of 12×10. With G₁ and G₂ the perfect crystals' ballistic conductances, the specific resistance is 1/G − (1/G₁ + 1/G₂)/2, a formula that takes the arriving electrons' directions to be randomised. G is both spins' sum, as if they mixed freely in the crystals. 1 fΩ m² is 10⁻¹⁵ Ω m².", "adhesion": "The stack is parted at the weakest rigid cut that was found, which may run through the film, along one of its faces or just inside a lead. The rigid work of separation leaves each half's atoms as they were. The potentials ranked 74 partings, and r²SCAN their best 2. The relaxed work is the same cut's, and is lowered by any energy that the quenched film frees by rearranging, so that cut or another may relax to much less. The whole film is also parted rigidly from each lead, which strips off any of its light atoms that have bonded to that lead, and can leave one with no neighbour. Each half keeps the stack's plane lattice, and for the relaxed work was shaken and relaxed by r²SCAN, with no search for reconstructions. The energies are single points with 22 k-points and 0.15 eV of smearing, extrapolated to none, each with a search for lower electronic states, which tries other magnetic orders in r²SCAN only. PBEsol and RPBE use r²SCAN's structures, scaled evenly to their own mean volume of the two leads."}, "checks_and_errors": {"resistance": "This method missed its lab check. On sharp joins of 27 pairs of elemental metals, the main method differed from the resistances measured in cold, mostly sputtered multilayers by a factor of 1.8 on average, with 16 too high, and several off by over threefold. A magnet counted by a quarter of the sum of its two spins' resistances. Without the 4 pairs that mix most in those samples the mean factor was 1.6. Where two pairs' measurements differ by over 75%, it ordered them rightly 83% of the time. Through a layer of h-BN it was many orders of magnitude under the one measurement, whose transferred sheet may not have been in clean contact. We found no usable measurement for a conducting liner, a residue or a compound's join. As a second code, SIESTA with TBtrans repeated 88 of our smaller junctions in PBEsol, on the same structures and by the same formula. Of those, 53 had a liner or residue, and 81 were drawn at random. It gave no result on 2 more. It hadn't finished 2 more. Our DFT code's whole resistance differed from SIESTA's by a median 1.9%, and by at most 17%.", "adhesion": "Works of adhesion missed our lab check, on 12 similar pairs, nearly all with Cu. Clean cells at 0 K differed from the measurements, most of which were made hot, by 99% of their size on average (10 too high).", "our_tests_of_these_stacks": "In 12 stacks without a quenched film, longer leads with refined k-points moved the resistance by under 4%, but by 9% through graphene, and in eight denser k-points moved the work by under 1%. The other samples show how much the arrangement matters. No wider repeat or slower quench was tried.", "limits": "Each sample is one small periodic patch, whose atoms are at rest. Semilocal functionals can make an oxide or a nitride conduct too well."}, "layers_in_r²SCAN": {"lower Mo": {"crystal": "bcc", "surface_cells": 12, "principal_strains_in_the_plane_percent": [0.3, 0.3], "strain_along_the_normal_percent": -0.3}, "MoO2": {"atoms": {"Mo": 16, "O": 32}, "atoms_per_nm2": 56.7, "range_of_their_heights_A": 6.64}, "upper W": {"crystal": "bcc", "surface_cells": 12, "principal_strains_in_the_plane_percent": [-0.3, -0.3], "strain_along_the_normal_percent": 0.2, "least_angle_between_its_closest_rows_and_those_of_the_crystal_below_deg": 0}}, "resistance": {"by_method": {"r²SCAN": {"specific_resistance_fOhm_m2": 11.8, "conductance_per_fOhm_m2": 0.07796, "perfect_crystal's_ballistic_conductance_per_fOhm_m2": {"lower Mo": 1.15, "upper W": 0.813}, "percent_of_channels_reflected": {"lower Mo": 93.2, "upper W": 90.4}, "percent_that_must_reflect_for_want_of_a_channel_at_the_same_wavevector_of_this_cell": {"lower Mo": 29.0, "upper W": 0.0}, "specific_resistance_by_spin_fOhm_m2": {"up": 28.0, "down": 20.2}, "change_in_the_resistance_on_every_other_k_point_percent": 1.3}, "PBEsol": {"specific_resistance_fOhm_m2": 6.87, "conductance_per_fOhm_m2": 0.1275, "perfect_crystal's_ballistic_conductance_per_fOhm_m2": {"lower Mo": 1.18, "upper W": 0.909}, "percent_of_channels_reflected": {"lower Mo": 89.2, "upper W": 86.0}, "percent_that_must_reflect_for_want_of_a_channel_at_the_same_wavevector_of_this_cell": {"lower Mo": 25.0, "upper W": 2.0}, "specific_resistance_by_spin_fOhm_m2": {"up": 14.0, "down": 13.4}, "change_in_the_resistance_on_every_other_k_point_percent": -0.9}, "LDA": {"specific_resistance_fOhm_m2": 5.71, "conductance_per_fOhm_m2": 0.1502, "perfect_crystal's_ballistic_conductance_per_fOhm_m2": {"lower Mo": 1.2, "upper W": 0.947}, "percent_of_channels_reflected": {"lower Mo": 87.4, "upper W": 84.1}, "percent_that_must_reflect_for_want_of_a_channel_at_the_same_wavevector_of_this_cell": {"lower Mo": 22.0, "upper W": 2.0}, "specific_resistance_by_spin_fOhm_m2": {"up": 11.4, "down": 11.5}, "change_in_the_resistance_on_every_other_k_point_percent": -0.9}}, "range_across_methods_as_percent_of_their_mean": 74.7, "what_it_adds_to_a_via_of_10_by_10_nm_in_r²SCAN_ohm": 118, "spin": "r²SCAN's resistance is with spin, and with moments of up to 1.7 μB at or near the film. Without spin the same structure has 5.88 fΩ m² (50% less). PBEsol and LDA kept moments too, so the value without spin needn't be the truer one.", "r²SCAN_without_spin": {"specific_resistance_fOhm_m2": 5.88, "conductance_per_fOhm_m2": 0.1442, "perfect_crystal's_ballistic_conductance_per_fOhm_m2": {"lower Mo": 1.15, "upper W": 0.813}, "percent_of_channels_reflected": {"lower Mo": 87.4, "upper W": 82.3}, "percent_that_must_reflect_for_want_of_a_channel_at_the_same_wavevector_of_this_cell": {"lower Mo": 29.0, "upper W": 0.0}, "change_in_the_resistance_on_every_other_k_point_percent": 1.8}}, "adhesion": {"the weakest cut": {"rigid_work_of_separation_J_m2": {"r²SCAN": 2.45, "PBEsol": 2.39, "RPBE": 1.52}, "relaxed_work_of_separation_J_m2": {"r²SCAN": 1.2, "PBEsol": 1.01, "RPBE": 0.24}, "where": "The cut leaves 9 O + 5 Mo of the film below it and 23 O + 11 Mo above.", "work_functions_of_the_relaxed_faces_in_r²SCAN_eV": {"lower half": 4.97, "upper half": 5.29}}, "lower Mo | MoO2": {"rigid_work_of_parting_the_whole_film_from_that_lead_J_m2": {"r²SCAN": 6.36, "PBEsol": 6.65, "RPBE": 5.41}}, "MoO2 | upper W": {"rigid_work_of_parting_the_whole_film_from_that_lead_J_m2": {"r²SCAN": 9.38, "PBEsol": 9.71, "RPBE": 8.19}}}, "other_samples": [{"r²SCAN_energy_over_the_given_form_J_m2": 0.059, "r²SCAN_specific_resistance_fOhm_m2": 10.3, "r²SCAN_rigid_work_of_separation_J_m2": 2.31, "r²SCAN_relaxed_work_of_separation_J_m2": 1.2, "notes": ["The film is disordered, apart from any layering.", "The cut leaves 7 O of the film below it and 25 O + 16 Mo above.", "As the halves relaxed, 12 of the film's 48 atoms moved by over 0.5 Å, and the furthest went 2.0 Å."]}, {"r²SCAN_energy_over_the_given_form_J_m2": 0.313, "r²SCAN_specific_resistance_fOhm_m2": 9.94, "r²SCAN_rigid_work_of_separation_J_m2": 2.9, "r²SCAN_relaxed_work_of_separation_J_m2": 1.35, "notes": ["The film is disordered, apart from any layering.", "The cut leaves 21 O + 10 Mo of the film below it and 11 O + 6 Mo above.", "As the halves relaxed, 17 of the film's 48 atoms moved by over 0.5 Å, and the furthest went 1.1 Å."]}], "bonds_and_charges_in_r²SCAN": {"MoO2": {"its_atoms": {"O": {"atoms": 32, "mean_bader_charge_e": -1.13, "mean_hirshfeld_moment_muB": 0.0}, "Mo": {"atoms": 16, "mean_bader_charge_e": 1.57, "mean_hirshfeld_moment_muB": 0.0}}, "their_neighbours": {"O-O": {"shortest_A": 2.41}, "O-Mo": {"shortest_A": 1.73, "within_2.53_A": {"for_each_atom": 2.8, "mean_A": 2.09}}, "O-W": {"shortest_A": 1.99, "within_2.53_A": {"for_each_atom": 0.7, "mean_A": 2.09}}, "Mo-O": {"shortest_A": 1.73, "within_2.53_A": {"for_each_atom": 4.6, "mean_A": 2.08}}, "Mo-Mo": {"shortest_A": 2.25, "within_3.48_A": {"for_each_atom": 4.4, "mean_A": 2.95}}, "Mo-W": {"shortest_A": 2.54, "within_3.48_A": {"for_each_atom": 1.0, "mean_A": 2.88}}}, "the_leads'_atoms_that_it_touches_beyond_that_range": {"Mo": {"atoms": 12, "mean_bader_charge_e": 0.34, "mean_hirshfeld_moment_muB": 0.0}, "W": {"atoms": 12, "mean_bader_charge_e": 0.53, "mean_hirshfeld_moment_muB": 0.0}}}, "the leads' deeper relaxed planes": {"lower Mo": {"Mo": {"atoms": 24, "mean_bader_charge_e": 0.02, "mean_hirshfeld_moment_muB": 0.0}}, "upper W": {"W": {"atoms": 24, "mean_bader_charge_e": 0.02, "mean_hirshfeld_moment_muB": 0.0}}}, "net_bader_charge_e_per_nm2": {"lower Mo": 5.3, "MoO2": -13.2, "upper W": 7.9}}, "notes": ["The film is disordered, apart from any layering: in its most ordered slice of 16 heavy atoms, the strongest Bragg peak off the normal has 0.69 of a lattice's amplitude, against 0.62 for random places.", "Of its 32 O atoms, the lower lead bonds to 6 and the upper to 8. So its formula is only what was put in, and its own metal has less O to itself than in bulk MoO2.", "As the halves relaxed, 13 of the film's 48 atoms moved by over 0.5 Å, and the furthest went 1.6 Å.", "In LDA: some or all of the moments that the run started with faded.", "The largest moment between the leads is 1.7 μB in r²SCAN, 1.1 μB in PBEsol and 0.7 μB in LDA.", "r²SCAN found moments of up to 1.7 μB in the stack, 1.0 μB in the upper half and 2.0 μB in the rigid upper half, counting the slab's far faces.", "PBEsol found moments of up to 1.0 μB in the stack, 0.7 μB in the upper half and 1.7 μB in the rigid upper half, counting the slab's far faces.", "RPBE found moments of up to 1.4 μB in the stack, 0.8 μB in the upper half and 1.9 μB in the rigid upper half, counting the slab's far faces."], "structure": {"about": "The relaxed slab. Its first 24 atoms and its next 24 are perfect crystal, which the lower and the upper lead continue.", "cell_A": [[8.9375, 0.0, 0.0], [-4.4688, 9.4797, 0.0], [0.0, 0.0, 40.0]], "atoms_A": [["Mo", 4.469, 3.16, 8.722], ["Mo", 6.703, 1.58, 8.722], ["Mo", 0.0, 0.0, 8.722], ["Mo", -2.234, 7.9, 8.722], ["Mo", 0.0, 6.32, 8.722], ["Mo", 2.234, 4.74, 8.722], ["Mo", 2.234, 1.58, 8.722], ["Mo", 4.469, 0.0, 8.722], ["Mo", 2.234, 7.9, 8.722], ["Mo", 4.469, 6.32, 8.722], ["Mo", -2.234, 4.74, 8.722], ["Mo", 0.0, 3.16, 8.722], ["Mo", 4.469, 1.58, 6.5], ["Mo", 6.703, 0.0, 6.5], ["Mo", 4.469, 7.9, 6.5], ["Mo", -2.234, 6.32, 6.5], ["Mo", 0.0, 4.74, 6.5], ["Mo", 2.234, 3.16, 6.5], ["Mo", 2.234, 0.0, 6.5], ["Mo", 0.0, 7.9, 6.5], ["Mo", 2.234, 6.32, 6.5], ["Mo", 4.469, 4.74, 6.5], ["Mo", 6.703, 3.16, 6.5], ["Mo", 0.0, 1.58, 6.5], ["W", 3.397, 8.966, 31.094], ["W", 5.632, 1.066, 31.094], ["W", 3.397, 2.646, 31.094], ["W", 1.163, 4.226, 31.094], ["W", -1.071, 5.806, 31.094], ["W", -3.306, 7.386, 31.094], ["W", 1.163, 1.066, 31.094], ["W", -1.071, 2.646, 31.094], ["W", 5.632, 4.226, 31.094], ["W", 3.397, 5.806, 31.094], ["W", 1.163, 7.386, 31.094], ["W", -1.071, 8.966, 31.094], ["W", 3.397, 7.386, 33.34], ["W", 1.163, 8.966, 33.34], ["W", 3.397, 1.066, 33.34], ["W", 1.163, 2.646, 33.34], ["W", -1.071, 4.226, 33.34], ["W", 5.632, 5.806, 33.34], ["W", -3.306, 8.966, 33.34], ["W", 7.866, 1.066, 33.34], ["W", 5.632, 2.646, 33.34], ["W", 3.397, 4.226, 33.34], ["W", 1.163, 5.806, 33.34], ["W", -1.071, 7.386, 33.34], ["Mo", 4.361, 7.907, 15.453], ["Mo", -2.241, 6.344, 15.169], ["Mo", -0.073, 4.694, 15.512], ["Mo", 2.183, 3.132, 15.47], ["Mo", 4.418, 1.649, 15.523], ["Mo", 6.665, 0.018, 15.503], ["Mo", 2.182, 6.305, 15.368], ["Mo", 4.524, 4.792, 15.275], ["Mo", 6.687, 3.226, 15.346], ["Mo", -0.048, 1.503, 15.322], ["Mo", -2.304, 9.422, 15.386], ["Mo", -0.011, 7.811, 15.391], ["Mo", 4.452, 6.307, 13.154], ["Mo", -2.196, 4.719, 13.087], ["Mo", -0.009, 3.177, 13.175], ["Mo", 2.238, 1.596, 13.186], ["Mo", 4.439, 0.013, 13.205], ["Mo", 2.217, 7.91, 13.199], ["Mo", 2.203, 4.753, 13.215], ["Mo", 4.461, 3.159, 13.168], ["Mo", 6.66, 1.55, 13.216], ["Mo", 4.433, 9.459, 13.155], ["Mo", -2.273, 7.909, 13.145], ["Mo", 0.028, 6.339, 13.193], ["Mo", 4.451, 4.736, 10.942], ["Mo", 6.708, 3.156, 10.934], ["Mo", -0.009, 1.58, 10.952], ["Mo", 2.237, 0.009, 10.929], ["Mo", -0.007, 7.908, 10.959], ["Mo", 2.229, 6.326, 10.949], ["Mo", 2.237, 3.154, 10.946], ["Mo", 4.478, 1.576, 10.965], ["Mo", 6.696, 0.001, 10.945], ["Mo", 4.462, 7.913, 10.931], ["Mo", -2.232, 6.317, 10.945], ["Mo", 0.026, 4.736, 10.937], ["W", -1.237, 4.242, 24.312], ["W", 5.526, 5.81, 24.345], ["W", 3.325, 7.358, 24.354], ["W", 1.058, 8.943, 24.245], ["W", 3.335, 1.055, 24.448], ["W", 1.152, 2.715, 24.35], ["W", 1.149, 5.804, 24.351], ["W", -1.072, 7.349, 24.418], ["W", -3.326, 8.945, 24.414], ["W", 7.9, 1.073, 23.961], ["W", 5.53, 2.643, 24.342], ["W", 3.376, 4.206, 24.497], ["W", -1.107, 2.637, 26.54], ["W", 5.624, 4.238, 26.622], ["W", 3.383, 5.816, 26.632], ["W", 1.16, 7.378, 26.593], ["W", -1.067, 8.966, 26.631], ["W", 1.126, 1.073, 26.606], ["W", 1.118, 4.213, 26.598], ["W", -1.092, 5.796, 26.602], ["W", -3.32, 7.397, 26.6], ["W", 3.369, 8.98, 26.54], ["W", 5.644, 1.054, 26.573], ["W", 3.387, 2.653, 26.631], ["W", 7.858, 1.068, 28.837], ["W", 5.632, 2.641, 28.842], ["W", 3.391, 4.227, 28.852], ["W", 1.158, 5.807, 28.846], ["W", -1.073, 7.383, 28.851], ["W", -3.314, 8.974, 28.839], ["W", 1.155, 2.645, 28.84], ["W", -1.075, 4.22, 28.842], ["W", 5.632, 5.806, 28.85], ["W", 3.397, 7.394, 28.837], ["W", 1.17, 8.97, 28.839], ["W", 3.402, 1.062, 28.858], ["O", 3.306, 2.468, 17.18], ["O", -0.406, 2.846, 23.126], ["O", 4.093, 8.752, 23.097], ["Mo", 3.446, 4.054, 18.631], ["O", 4.233, 6.188, 22.687], ["Mo", -1.4, 9.208, 22.294], ["Mo", 3.023, 2.594, 22.24], ["O", 5.307, 3.293, 18.581], ["Mo", -2.399, 7.577, 17.5], ["O", 1.667, 6.443, 20.044], ["Mo", 5.121, 4.279, 22.175], ["Mo", 0.017, 1.088, 20.291], ["Mo", 1.62, 4.345, 20.482], ["O", 6.295, 3.26, 21.123], ["O", 1.433, 1.178, 18.604], ["O", 5.173, 7.884, 18.869], ["O", 3.783, 5.771, 18.684], ["O", 1.47, 3.947, 18.566], ["Mo", 6.856, 4.255, 19.526], ["O", -3.213, 9.166, 21.097], ["Mo", -0.244, 6.795, 19.719], ["Mo", 3.134, 0.501, 17.617], ["O", -0.477, 5.81, 23.188], ["O", -1.107, 2.531, 19.214], ["O", 5.826, 5.69, 20.732], ["Mo", 0.251, 2.613, 17.522], ["O", 1.759, 7.364, 23.112], ["Mo", 6.648, 1.967, 17.487], ["O", 7.451, 1.031, 21.864], ["O", 0.642, 6.308, 16.651], ["O", 5.236, 0.574, 17.174], ["O", 1.336, 2.467, 21.021], ["O", -0.594, 7.78, 21.095], ["O", 2.973, 4.769, 16.552], ["Mo", 3.286, 7.468, 19.579], ["O", 3.063, 9.372, 19.35], ["O", -1.284, 3.927, 17.193], ["Mo", 4.924, 7.375, 21.124], ["O", 3.645, 3.997, 20.701], ["O", -1.668, 6.01, 18.637], ["Mo", 5.568, 1.274, 22.182], ["O", -0.306, 4.938, 20.375], ["O", 5.179, 6.321, 16.556], ["Mo", 8.871, 0.034, 17.692], ["O", 3.873, 1.162, 21.123], ["O", -0.786, 8.279, 18.457], ["O", 1.86, 4.257, 22.996], ["O", -2.544, 7.564, 23.064]]}, "run_times": ["r²SCAN relaxation of a bulk crystal, in our DFT code, 2 runs (1 atoms): 4 to 5 s each on 8 vCPUs (AMD EPYC).", "r²SCAN relaxation of the bulk crystals on their common plane lattice, in our DFT code (1 atoms): 27 s on 16 vCPUs (AMD EPYC).", "melting and quenching of the film with the learned potentials PET-MAD-XS and PET-MAD (168 atoms): 1,276 s on 16 vCPUs (Intel Xeon).", "r²SCAN relaxation of the stack, in our DFT code, 6 runs (168 atoms): 58 to 491 s each on one H200.", "r²SCAN single point, in our DFT code, 31 runs (60 to 168 atoms): 44 to 397 s each on one H200.", "search for the weakest rigid cut with the learned potentials PET-MAD-XS and PET-MAD, 3 runs (168 atoms): 104 to 138 s each on 16 vCPUs (AMD EPYC).", "r²SCAN relaxation of one of the parted halves, in our DFT code (74 atoms): 28 s on one H100.", "PBEsol relaxation of a bulk crystal, in our DFT code (1 atoms): 7 s on 8 vCPUs (AMD EPYC).", "PBEsol relaxation of a bulk crystal, in our DFT code (1 atoms): 5 s on 16 vCPUs (AMD EPYC).", "PBEsol single point, in our DFT code, 7 runs (74 to 168 atoms): 25 to 99 s each on one H200.", "RPBE relaxation of a bulk crystal, in our DFT code (1 atoms): 6 s on 8 vCPUs (AMD EPYC).", "RPBE relaxation of a bulk crystal, in our DFT code (1 atoms): 6 s on 16 vCPUs (AMD EPYC).", "RPBE single point, in our DFT code, 8 runs (60 to 168 atoms): 22 to 72 s each on one H200.", "r²SCAN relaxation of one of the parted halves, in our DFT code, 7 runs (67 to 101 atoms): 13 to 114 s each on one H200.", "RPBE single point, in our DFT code (74 atoms): 27 s on one H100.", "PBEsol single point, in our DFT code, 2 runs (60 atoms): 22 to 28 s each on one H100.", "r²SCAN transmission in our DFT code, 3 runs (288 atoms): 424 to 481 s each on one H200.", "PBEsol transmission in our DFT code (288 atoms): 380 s on one H200.", "LDA transmission in our DFT code (288 atoms): 415 s on one H200.", "r²SCAN transmission in our DFT code (288 atoms): 205 s on one H100.", "r²SCAN single point, in our DFT code (91 atoms): 87 s on one H100."]}